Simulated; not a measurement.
{"formula": "PbZnVO4(OH)", "space_group": "Pnma", "property": "electronic permittivity and Born charges", "method": {"name": "HSE06 perturbation theory, with the ions held, on the structure from r²SCAN", "program": "dft", "known_error": "In our tests of HSE06 on 19 crystals without moments, the electronic permittivity was typically 2% from the measured one, and at worst 35% too low, but no tested crystal was molecular or hydrogen-bonded."}, "notes": ["The indices and the reflectance, at normal incidence, hold well below the gap and above the vibrations, and the polarisability is by Clausius and Mossotti's relation. A single permittivity is a mean over directions, and the single index and the reflectance follow from the mean electronic permittivity. The principal indices are listed lowest first, and the birefringence is their spread.", "Tensors have x along a and y in the plane of a and b, and a Born tensor is that of the atom at its site's listed position, with a row for each direction of the field. An element's sites are numbered in the structure's order.", "The values leave out spin–orbit coupling.", "The remaining notes are on the crystal's structure and ground state.", "In our tests on thirteen oxides of pentavalent V, the gap in r²SCAN was from 13% narrower than the measured one to 30% wider, and more often wider."], "caution": "Some of these results are doubtful; see the notes after them.", "structure": {"cell": {"a": 7.584, "b": 6.064, "c": 9.406}, "sites": [["Pb", "4c", 0.1295, 0.25, 0.3257], ["Zn", "4a", 0, 0, 0], ["V", "4c", 0.1344, 0.25, 0.6895], ["O", "4c", 0.1457, 0.25, 0.0681], ["O", "4c", 0.3127, 0.25, 0.5733], ["O", "4c", 0.4562, 0.25, 0.9146], ["O", "8d", 0.1261, 0.0114, 0.7925], ["H", "4c", 0.2584, 0.25, 0.0169]], "relaxed_in": "r²SCAN", "starting_structure": "a calculated one from the Materials Project"}, "values": {"electronic_permittivity": 4.31, "refractive_index": 2.08, "principal_refractive_indices": [2.026, 2.097, 2.103], "birefringence": 0.077, "reflectance_below_the_gap": 0.122, "electronic_polarisability_Å3_per_formula_unit": 13.5, "electronic_permittivity_tensor": [[4.1, 0, 0], [0, 4.42, 0], [0, 0, 4.4]], "born_charges_e": [{"site": "Pb", "mean": 3.46, "tensor": [[3.29, 0, 0.06], [0, 3.43, 0], [-0.54, 0, 3.65]]}, {"site": "Zn", "mean": 2.62, "tensor": [[2.63, -0.35, 0.08], [0.23, 2.32, -0.37], [0.06, -0.14, 2.9]]}, {"site": "V", "mean": 3.91, "tensor": [[3.4, 0, -0.01], [0, 4.5, 0], [-0.36, 0, 3.84]]}, {"site": "O1", "mean": -1.85, "tensor": [[-1.73, 0, 0.11], [0, -1.46, 0], [0.24, 0, -2.35]]}, {"site": "O2", "mean": -2.11, "tensor": [[-2.73, 0, 0.96], [0, -1.12, 0], [1.31, 0, -2.46]]}, {"site": "O3", "mean": -1.84, "tensor": [[-2.52, 0, 0.97], [0, -0.89, 0], [0.99, 0, -2.1]]}, {"site": "O4", "mean": -2.43, "tensor": [[-1.7, 0.15, -0.15], [0.18, -3.55, 1.41], [-0.05, 1.32, -2.03]]}, {"site": "H", "mean": 0.66, "tensor": [[1.08, 0, -0.45], [0, 0.32, 0], [-0.5, 0, 0.59]]}]}, "measured": ["Measured: size of the birefringence 0.165 (descloizite)."], "ground_state": {"method": "r²SCAN", "program": "dft", "energy_above_hull_meV_per_atom": 0, "magnetic_order": "none"}, "notes_on_the_results": {"notes": ["The structure's stability wasn't tested in HSE06. In r²SCAN a vibration at Γ is imaginary, at 32i cm⁻¹."]}, "run_times": {"this_property": ["HSE06 single point (36 atoms, 8 k-points): 17 s on 16 vCPUs (AMD EPYC).", "HSE06 DFPT permittivity and Born charges with their ground state (36 atoms, 8 k-points, further k-points of its own for the field's response): 2.7 min on 16 vCPUs (AMD EPYC).", "Together these used 48 vCPU-minutes."]}}